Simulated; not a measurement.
{"formula": "Pb2NpO5", "space_group": "Immm", "property": "Mössbauer parameters", "of": {"nucleus": "237Np"}, "method": {"name": "r²SCAN", "program": "dft", "known_error": "In our tests its isomer shifts missed 6 measured ones by 6 mm/s on average, of a range of 92."}, "notes": ["The parameters are for atoms at rest. They are calculated with harder PAW data than usual. Velocities are for the γ ray of 59.54 keV. They are calculated without the U, on the structure and in the magnetic order that r²SCAN+U gave. The coupling is eQVzz, for the ground level's tabulated quadrupole moment Q of +3886 mb (Stone, IAEA, INDC(NDS)-0833, 2021).", "The isomer shift is against NpAl₂, from the density at the nucleus by a straight line that is fitted to the measured shifts of 6 sites. So few sites, of which only one is in a metal, make the known error itself unsure. The one of Np(VI) was missed by 16 mm/s when it was left out of the fit. We haven't compared this nucleus's calculated couplings with measured ones.", "Spin–orbit coupling is left out, which can move the gradients at and beside Pb and Np. In our tests it moved some heavy elements' by next to nothing, and Bi's in Bi₂Se₃ by over half.", "The gradients are those of the magnetic state, whose order, uneven filling of the orbitals or slight distortion can give a site a gradient or an asymmetry that the structure's symmetry forbids.", "The line was fitted to shifts from −57 to +35 mm/s, so one outside that range may be further off.", "The remaining notes are on the crystal's structure and ground state.", "The ground state's moments on neptunium are the spins alone, without the orbital moments that spin–orbit coupling brings. The real moments on neptunium, and their order, may be quite different, or they may vanish.", "With spin–orbit coupling a gap in r²SCAN+U is usually too narrow, so it needn't be nearer the real one than the gap without.", "r²SCAN+U can choose the wrong magnetic order, or give one to a crystal that really has none."], "caution": "The crystal's structure or ground state is in some doubt; see the notes after the results.", "structure": {"cell": {"a": 4.24, "b": 5.873, "c": 10.538}, "sites": [["Pb", "4i", 0, 0, 0.3289], ["Np", "2a", 0, 0, 0], ["O", "2b", 0, 0.5, 0.5], ["O", "8l", 0, 0.2354, 0.1433]], "relaxed_in": "r²SCAN+U (U = 1 eV on Np)", "starting_structure": "a calculated one from the Alexandria database"}, "values": {"sites": {"Np": {"isomer_shift_mm_per_s": -61, "quadrupole_coupling_mm_per_s": null}}}, "ground_state": {"method": "r²SCAN+U", "program": "dft", "energy_above_hull_meV_per_atom": 6, "magnetic_order": "antiferromagnetic"}, "notes_on_the_results": {"notes": ["At Np the calculation gives a quadrupole coupling eQVzz of +44.12 mm/s, from Vzz = +22.5 along b and η = 0.53, with Vzz in 10²¹ V/m².", "No quadrupole coupling is given as a value, since the f shell may be partly filled, and this calculation can't be relied on for which of its orbitals are filled.", "No hyperfine field is given, since at Np it usually comes mostly from the 5f electrons' orbital moment, which needs spin–orbit coupling.", "The remaining notes are on the crystal's structure and ground state.", "The electrons with a U may settle in several states, and this is the lowest that a search found in this cell."]}, "run_times": {"this_property": ["r²SCAN single point (16 atoms, 45 k-points, spin-polarised): 37 s on 4 vCPUs (Intel Xeon).", "r²SCAN single point (16 atoms, 180 k-points, spin-polarised): 59 s on 16 vCPUs (Intel Xeon).", "r²SCAN single point with electric field gradients (16 atoms, 180 k-points, spin-polarised, 800 eV cutoff): 89 s on 16 vCPUs (Intel Xeon).", "Together these used 42 vCPU-minutes."]}}